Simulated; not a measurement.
{"formula": "Ag4SF4", "space_group": "C2/m", "property": "orbital make-up of the electronic states", "method": {"name": "r²SCAN, with Löwdin's projections of the states", "program": "our DFT code", "known_error": "In our tests on 61 crystals, our DFT code and VASP agreed within 0.05 eV on a centre and 1 point on a share nine times in ten, but another choice of orbitals often changes a share by 10 to 60% of itself, and typically moves a centre by 0.1 eV, or by 0.3 for an early metal's d and 0.7 for a metal's p."}, "notes": ["Our DFT code projects the states on free atoms' orbitals, made orthogonal by Löwdin's method, and our own script averages over energy, so counts and shares are approximate.", "A shell's centre is the mean energy of the middle 80% of its filled states, over all its element's atoms, and its marks are the means around their 10% and 90% points. Its count includes its share of the bonds, so a formally empty shell has one too.", "What a shell has below the lowest energy that is counted, as in the 2s bands of N, O and F, is left out, so its count can be short.", "Energies are from the Fermi level, and states are counted down to −12 eV. A shell may have gaps between its marks, so its centre is a mean and needn't be a level. Weight in a distant band can pull a mark far out, and the centre too.", "Densities of states are of both spins, and are converged to about 5%, except beside narrow peaks and in dips. Those at the Fermi level are averaged over about 0.1 eV, so beside a steep edge they take in its tail.", "The rest of the states lies in shells that aren't named, such as most elements' outer s, or in no orbital, as between the atoms. Most metals' empty p shells aren't projected on, so their neighbours' counts and shares take in part of that weight."], "values": {"filled_shells": {"Ag 4d": {"electrons_per_atom": 9.7, "centre_eV": -2.85, "lower_mark_eV": -5.1, "upper_mark_eV": -1.4}, "S 3p": {"electrons_per_atom": 4.6, "centre_eV": -4.15, "lower_mark_eV": -6.1, "upper_mark_eV": -0.6}, "F 2p": {"electrons_per_atom": 5.7, "centre_eV": -3.99, "lower_mark_eV": -5.5, "upper_mark_eV": -1.6}}, "states_at_the_fermi_level_per_eV_per_atom": 0.44, "mean_states_per_eV_per_atom_in_ranges_from_the_fermi_level": {"−1.5 to 0 eV": 0.64, "−0.3 to 0 eV": 0.37, "0 to 0.3 eV": 0.45, "0 to 1.5 eV": 0.15}, "shares_at_the_fermi_level_percent": {"Ag 4d": 48, "S 3p": 28, "F 2p": 18, "the rest": 6}, "states_at_the_fermi_level_per_eV_per_atom_of_its_element": {"Ag 4d": 0.47, "S 3p": 1.13, "F 2p": 0.18}}, "structure": {"cell": {"a": 11.716, "b": 3.418, "c": 8.351, "beta": 120.37}, "sites": [["Ag", "4i", 0.2067, 0, 0.2965], ["Ag", "4i", 0.4127, 0, 0.132], ["S", "2a", 0, 0, 0], ["F", "4i", 0.1878, 0, 0.8065], ["F", "4i", 0.3728, 0, 0.5825]], "relaxed_in": "r²SCAN", "starting_structure": "a calculated one from the Alexandria database"}, "ground_state": {"method": "r²SCAN", "program": "our DFT code", "energy_above_hull_meV_per_atom": 65, "magnetic_order": "none"}, "notes_on_the_results": {"notes": ["Within 1.5 eV of the Fermi level the density of states, per eV and atom and averaged over about 0.1 eV, is highest (1.63) at −1.25 eV. It stays above half of that from −1.48 to −1.12 eV. Within 1.5 eV of the Fermi level it is lowest (0.000) at +1.35 eV."]}, "run_times": {"this_property": ["Our DFT code, r²SCAN single point with density of states (9 atoms, 11×11×11 k-mesh, 21×21×21 k-mesh for the density of states): 72 s on 16 vCPUs (AMD EPYC)."]}}